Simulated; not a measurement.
{"formula": "Rb2CuCl4", "space_group": "Cmce", "property": "Bader charges", "method": {"name": "r²SCAN+U+rVV10 (U = 3 eV on Cu), with Bader's analysis of the density", "program": "our DFT code", "known_error": "In our tests on over 100 crystals, our DFT code's and VASP's mean charges of an element differed by 0.01 e in the median, and by about 0.3 e at most, in perchlorates, where our DFT code's match a calculation with all the electrons."}, "notes": ["A Bader charge is not an oxidation state: in a salt it's usually smaller, and in an alloy it also counts how the atoms share the space.", "Our own script averages the atoms' charges, and gives any maximum of the density on a bond between two like atoms of a non-metal or metalloid to those atoms.", "The remaining notes are on the crystal's structure and ground state.", "In our tests on five chlorides and bromides, the gap in r²SCAN with a U was up to 1.5 eV too narrow.", "r²SCAN+U+rVV10 can choose the wrong magnetic order, or give one to a crystal that really has none."], "caution": "The crystal's structure or ground state is in some doubt; see the notes after the results.", "values": {"mean_charges_e": {"Rb": 0.87, "Cu": 1.01, "Cl": -0.69}, "mean_basin_volumes_Å3": {"Rb": 27.8, "Cu": 10.6, "Cl": 30.6}}, "structure": {"cell": {"a": 15.555, "b": 7.063, "c": 7.063}, "sites": [["Rb", "8d", 0.3606, 0, 0], ["Cu", "4a", 0, 0, 0], ["Cl", "8d", 0.152, 0, 0], ["Cl", "8f", 0, 0.2269, 0.2269]], "relaxed_in": "r²SCAN+U+rVV10 (U = 3 eV on Cu)", "starting_structure": "a measured one from the Crystallography Open Database"}, "ground_state": {"method": "r²SCAN+U+rVV10", "program": "our DFT code", "energy_above_hull_meV_per_atom": 0, "magnetic_order": "ferromagnetic", "kind_of_order_is_decided_in_this_method": false}, "notes_on_the_results": {"notes": ["The basins leave out 3% of the cell, where the density is under 0.001 electrons per bohr³.", "The remaining notes are on the crystal's structure and ground state.", "The magnetic order is undecided, since the lowest states are too close to rank with confidence."]}, "run_times": {"this_property": ["Our DFT code, r²SCAN+U+rVV10 single point with Bader charges (14 atoms, 120 k-points, spin-polarised): 35 s on 16 vCPUs (AMD EPYC)."]}}